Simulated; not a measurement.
{"title": "CF₄ breaking the Si–N back bond (to *NH) of (*N)₂(*NH)SiF, on amorphous Si₃N₄ with 4.3 F and 4.3 NH per nm², at site 2", "sort": "cleavage of a back bond", "process": "chemical etching, by neutral molecules or atoms in a vacuum, with no ions, light or solvent", "equation": "(*N)₂(*NH)SiF + CF₄(g) → (*N)₂SiF₂ + *NH(CF₃)", "notation": "A star marks an atom that is bound to the rest of the solid, a dot a dangling bond, and (g) one molecule or atom in the gas.", "surface": "amorphous Si₃N₄ with 4.3 F and 4.3 NH per nm². The values are those of this slab's site 2 alone, and a glass's other sites can differ widely, even with the same formula.", "molecules": ["CF₄, carbon tetrafluoride"], "series": [{"series": "A molecule breaks one of a surface atom's bonds (the proton's relay: none; the surface: amorphous Si₃N₄ with 4.3 F and 4.3 NH per nm²; the site: 2; the bond: to *NH (a back bond); the atom's end groups: F; the atom's bonds to the solid: 3)", "what_changes": "the etchant", "here": "CF₄"}, {"series": "A molecule breaks one of a surface atom's bonds (the etchant: CF₄; the proton's relay: none; the atom's end groups: F; the atom's bonds to the solid: 3; the kind of bond: one to the solid)", "what_changes": "the surface and its site", "here": "amorphous Si₃N₄ with 4.3 F and 4.3 NH per nm²; site 2; (*N)₂(*NH)SiF; bond to *NH (a back bond)"}, {"series": "A molecule breaks one of a surface atom's bonds (the etchant: CF₄; the proton's relay: none; the surface: amorphous Si₃N₄ with 4.3 F and 4.3 NH per nm²; the site: 2; the atom's end groups at first: F; the kind of bond: one to the solid; the earlier steps' gas: HF)", "what_changes": "the number of earlier steps on that atom", "here": "0, (*N)₂(*NH)SiF, bond to *NH (a back bond)"}], "method": {"slab": "The slab was cut from a glass that learned NEP potentials quenched from the melt, and that r²SCAN+rVV10 relaxed to zero stress. Its lower part is held, and the cut bonds there are capped with H. The learned PET-MAD-S 1.6 annealed both the glass and the slab's top, and r²SCAN+rVV10 then chose among several forms. For this record DFT relaxed all but the 39 held atoms of the slab's 95 (Si₃₁N₄₁H₁₈F₅), in a periodic cell of 10.73 by 10.87 Å at 87° (1.16 nm²) that is 25 Å high. The cell's sides and the held atoms' places were set beforehand, with our DFT code, another plane-wave PAW code.", "dft": "Plane-wave PAW DFT in VASP 6.6.1, with a cutoff of 500 eV, the Γ point alone, Gaussian smearing of 0.01 eV and a dipole correction. Each gas is one molecule in a box, at the same cutoff. The PAW datasets are VASP's C_GW_new, F_GW_new, H_GW, N_GW_new and Si, whose projectors are applied in real space on slabs. Structures were converged on r²SCAN+rVV10's own forces, to 0.03 eV/Å unless a doubt says otherwise, by our optimiser, in which a learned potential only chooses the next point. Each energy is then a single point from a fresh start, with its total moment held at a whole number. Where a closed shell on a slab had orbitals that polarise easily, or a narrow gap, a start with opposed moments was tried too, and a triplet if that won, if the gap was narrow or, in r²SCAN+rVV10, if one atom had filled and empty levels close together. A molecule with a small gap was tried at other total moments. Other methods began from r²SCAN+rVV10's moments, and on a slab kept an open shell's total. The lowest state is given, and that search can miss a lower one. The values in HSE06-D3(BJ), rev-vdW-DF2 and RPBE are such single points on r²SCAN+rVV10's structures, and not those methods' own minima or saddles. RPBE has no dispersion term, so can put a state that dispersion binds, as it does a large adsorbed molecule, far too high. Short launches in RPBE start each run, seed its spins, and print the charges of r²SCAN+rVV10's orbitals, which they then hold still. Their energies and forces, of which VASP can warn, aren't used. HSE06's exact exchange is on VASP's coarser grid (PRECFOCK = Fast), which by an estimate puts about 1% of such cases off by 0.02 to 0.05 eV, or over 10% of a small value.", "search": "Paths were searched with the potential PET-MAD (PET-MAD-S 1.6, learned from r²SCAN without spin), with D3(BJ) added. From 1 choice of reacting atoms it relaxed 95 poses with the bonds half made, tried to climb from 3 of them to saddles, and drove the bonds from 26 other starts, and found 2 paths, repeats included. 2 of the lowest paths were then tried in DFT. The record gives one that runs downhill from the gas if there is one, and otherwise the lowest, preferring those without side reactions. Each saddle has a negative curvature in DFT, and was followed down on both sides. A lower path, or another reaction altogether, may exist. Any barrier between the gas and the path's start wasn't searched for in DFT. Beside those counts, a second search from 21 new starts, with another learned potential, offered DFT no further path. The lowest product was also sought by a second search, from new starts.", "zero_point_terms": "They are harmonic, from the vibrations of 12 atoms at and around the reacting bonds, with all the others held. DFT's are from central differences of 0.03 Å, which soften the turning of an X–H, so that a free H₂'s or HF's reads up to about 200i cm⁻¹. "}, "known_errors": ["Where 17 saddles from the same search were set against experiments, mostly for small molecules on silicon and metals, r²SCAN+rVV10's energy from the gas was off by 0.38 eV on average (70% of their mean size), and too low in 16. Against seven measured activation energies of eliminations from silanes, halodisilanes and germanes in the gas, r²SCAN+rVV10 with zero-point terms was off by 0.18 eV on average (8%), and missed our mark on the changes between like reactions (0.28 eV off, or about 100% of their mean size). On those molecules ωB97M-V (7%) and CCSD(T) (5%) met our marks. The highest step of one atom's removal didn't predict the measured activation energies of eight whole etches of Si and SiO₂, and missed our mark. Three of those, all by halogens or their atoms, had a stage for which no path to a stable product was found, and the other five were off by 0.8 eV on average (about 80%). These checks, and any counts of repeated searches, are from calculations in our DFT code, another code. The quickest 26 of 28 steps that were searched afresh in both codes had the same sort of outcome, though in one a search found only a part of the path. Their r²SCAN+rVV10 barriers and other energies differed by a mean 0.018 eV (under 2%), and by at most 0.05 eV but for two reaction energies (0.13 and 0.28 eV), whose searches probably found different products. The other 2 weren't compared.", "In a random 44 steps with a whole barrier, a harder search from another seed moved that by a mean 0.04 eV (3%), and lowered no highest saddle by over 0.05 eV, but in two it found only a barrier 0.3 or 0.5 eV (5 or 48%) higher. Of eight with a partial or stray path, it lowered one by 1.05 eV (75% of those barriers' mean). Of 11 with no barrier, it gave a saddle in one. ", "Energies are electronic ones, extrapolated to no smearing, with no zero-point, thermal or entropy terms and no spin–orbit coupling. They hold for this slab and coverage, and the slab's size wasn't varied for this case."], "doubts": ["This is one patch of 1.2 nm² of one glass, whose sites differ from each other and from other patches'. Its top has tetrahedra that share an edge, which may be unusually reactive.", "Some of these results are doubtful; see the notes after them."], "reacting_bonds": {"mechanism_searched": "The reacting Si atom gains F, and the N atom from which it parts gains CF₃.", "site_and_mechanism": "directly", "bonds_to_form": ["Si62–F97", "N68–C96"], "bonds_to_break": ["F97–C96", "Si62–N68"]}, "outcome": "Two saddles were found on the path.", "values": [{"quantity": "barrier, with further reactions", "definition": "The energy of saddle 1 less that of the adsorbed complex. It's the path's largest rise from a minimum to a later saddle. The path itself starts 1.00 eV above the latter, and no barrier between those two was calculated. It isn't that of the equation as written, since other bonds have changed too (in saddle 1, Si46–N55 and N48–Si62 parted or parting).", "eV": {"r²SCAN+rVV10": 1.84, "HSE06-D3(BJ)": 2.28, "rev-vdW-DF2": 1.75, "RPBE": 1.67}, "agreement": "The slab's 3 methods with dispersion span 0.53 eV, or 29% of r²SCAN+rVV10's value.", "zero_point_term_to_add_eV": {"r²SCAN+rVV10": -0.01}}, {"quantity": "saddle's energy from the gas, with further reactions", "definition": "The energy of saddle 1 less that of the reactants apart. It's negative where the saddle lies below the gas's level. It isn't that of the equation as written, since other bonds have changed too (in saddle 1, Si46–N55 and N48–Si62 parted or parting).", "eV": {"r²SCAN+rVV10": 1.54, "HSE06-D3(BJ)": 2.08, "rev-vdW-DF2": 1.52, "RPBE": 1.84}, "agreement": "The slab's 3 methods with dispersion agree on the sign, and span 0.56 eV, or 36% of r²SCAN+rVV10's value. RPBE, without dispersion, has the same sign as r²SCAN+rVV10.", "zero_point_term_to_add_eV": {"r²SCAN+rVV10": 0.0}}, {"quantity": "reverse barrier, with further reactions", "definition": "The energy of saddle 1 less that of the path's end. It's the largest such rise on the way back from the path's end. It isn't that of the equation as written, since other bonds have changed too (in saddle 1, Si46–N55 and N48–Si62 parted or parting; in the path's end, Si62–F100 formed, and Si46–N55, N48–Si62 and C96–F100 parted).", "eV": {"r²SCAN+rVV10": 4.04, "HSE06-D3(BJ)": 4.11, "rev-vdW-DF2": 3.79, "RPBE": 3.65}, "agreement": "The slab's 3 methods with dispersion span 0.32 eV, or 8% of r²SCAN+rVV10's value.", "zero_point_term_to_add_eV": {"r²SCAN+rVV10": -0.05}}, {"quantity": "largest rise, with further reactions", "definition": "Each method's own largest rise from one state to a later one, between the reactants and the products, among the states that it calculated. In r²SCAN+rVV10 it's from the adsorbed complex to saddle 1. It isn't that of the equation as written, since other bonds have changed too (in saddle 1, Si46–N55 and N48–Si62 parted or parting).", "eV": {"r²SCAN+rVV10": 1.84, "HSE06-D3(BJ)": 2.28, "rev-vdW-DF2": 1.75, "RPBE": 1.84}, "agreement": "The slab's 3 methods with dispersion span 0.53 eV, or 29% of r²SCAN+rVV10's value.", "zero_point_term_to_add_eV": {"r²SCAN+rVV10": -0.01}}, {"quantity": "adsorption energy", "definition": "The energy of the adsorbed complex less that of the reactants apart. It's negative where the gas binds, before it reacts. Only places near the reacting sites were searched.", "eV": {"r²SCAN+rVV10": -0.29, "HSE06-D3(BJ)": -0.2, "rev-vdW-DF2": -0.22, "RPBE": 0.17}, "agreement": "The slab's 3 methods with dispersion agree on the sign, and span 0.09 eV, or 31% of r²SCAN+rVV10's value. RPBE, without dispersion, has the opposite sign to r²SCAN+rVV10.", "zero_point_term_to_add_eV": {"r²SCAN+rVV10": 0.02}}, {"quantity": "reaction energy, with further reactions", "definition": "The energy of the path's end less that of the reactants apart. It's negative where the step releases energy. The product is the minimum in which this path ends, and may not be the lowest. It isn't that of the equation as written, since other bonds have changed too (in the path's end, Si62–F100 formed, and Si46–N55, N48–Si62 and C96–F100 parted).", "eV": {"r²SCAN+rVV10": -2.49, "HSE06-D3(BJ)": -2.03, "rev-vdW-DF2": -2.27, "RPBE": -1.8}, "agreement": "The slab's 3 methods with dispersion agree on the sign, and span 0.46 eV, or 18% of r²SCAN+rVV10's value. RPBE, without dispersion, has the same sign as r²SCAN+rVV10.", "zero_point_term_to_add_eV": {"r²SCAN+rVV10": 0.05}}, {"quantity": "reaction energy to the lowest product found", "definition": "The same equation's energy, to the lowest product of a separate search over sites and conformers, which a learned potential proposed and DFT relaxed. No path to that product was calculated. This case's series take this value. Its route or site: directly. In it Si62 is bonded to F97, F92, N48, N56 and N54; N68 is bonded to H87, C96 and Si46; C96 is bonded to F100, F98, F99 and N68; F97 is bonded to Si62. The lowest product also has N54–Si62 formed, which its energy includes.", "eV": {"r²SCAN+rVV10": 1.63, "HSE06-D3(BJ)": 1.91, "rev-vdW-DF2": 1.68, "RPBE": 2.75}, "agreement": "The slab's 3 methods with dispersion agree on the sign, and span 0.28 eV, or 17% of r²SCAN+rVV10's value. RPBE, without dispersion, has the same sign as r²SCAN+rVV10."}], "notes": ["No rate is given, since the barrier or the vibrations that were calculated don't support one.", "HSE06-D3(BJ)'s values, and any that build on them, are less sure for saddle 1, where r²SCAN+rVV10's gap is under 0.3 eV, since exact exchange on so few k-points can open a false gap."], "states": {"about": "All of these are r²SCAN+rVV10's, unless a key names another method. An atom's number is its place in the cell, and a bonded neighbour is any atom within about 1.3 times the sum of the covalent radii, which at a saddle can be a mere contact. Energies count from the surface before the step, with any arriving gas far away. An imaginary wavenumber is from DFT's curvature along a direction that the optimiser's model gave, so its size is roughly a lower limit. Stiff vibrations are the harmonic ones above 1300 cm⁻¹, of the atoms around the reacting bonds alone. An atom's moment is that within its Voronoi cell. A slab's gap and edges are those of the whole thin slab at its k-points, surface states and underside included, so they aren't the material's own. Where a molecule has no bound empty level, its LUMO is a state of its box. The dipole is the whole cell's, and is positive where its positive end is on top. Bader's charges are from VASP's smooth valence density, in basins that critic2 found, and in tests lay up to 0.23 e from those of our DFT code (about 6% of Si's, and 10% of H's). ", "in_order": [{"state": "the surface before the step", "is": "a minimum", "lengths_Å": {"Si62–N68": 1.69}, "stiff_vibrations_per_cm": [3591], "bonded_neighbours_Å": {"Si62": "F92 1.59, N68 1.69, N56 1.80, N48 1.84", "N68": "H87 1.01, Si62 1.69, Si46 1.71"}, "bader_charges_e": {"Si62": 3.11, "N68": -2.0}, "gap_eV": {"r²SCAN+rVV10": 4.04, "HSE06-D3(BJ)": 4.97}, "band_edges_from_the_vacuum_eV": {"r²SCAN+rVV10": {"highest_filled": -6.24, "lowest_empty": -2.2}, "HSE06-D3(BJ)": {"highest_filled": -6.93, "lowest_empty": -1.96}}, "dipole_e_Å": -0.63, "angles_deg": {"Si62–N68–Si46": 113}}, {"state": "the arriving gas", "is": "a molecule of CF₄", "lengths_Å": {"F97–C96": 1.32}, "bonded_neighbours_Å": {"C96": "F99 1.32, F100 1.32, F97 1.32, F98 1.32", "F97": "C96 1.32"}, "bader_charges_e": {"C96": 2.64, "F97": -0.66}, "homo_lumo_gap_eV": {"r²SCAN+rVV10": 10.78, "HSE06-D3(BJ)": 11.86}}, {"state": "the adsorbed complex", "is": "a minimum off the path, the lowest that was found with the gas whole, which may lie at another site", "energy_eV": -0.29, "lengths_Å": {"F97–C96": 1.34, "F97–Si60": 3.24, "F98–Si71": 3.35}, "stiff_vibrations_per_cm": [3588], "bonded_neighbours_Å": {"Si60": "N56 1.71, N67 1.73, N39 1.74, N70 1.79", "Si71": "F95 1.58, N66 1.73, N70 1.77, N58 1.79", "C96": "F99 1.32, F98 1.32, F100 1.32, F97 1.34", "F97": "C96 1.34", "F98": "C96 1.32"}, "bader_charges_e": {"Si60": 3.08, "Si71": 3.12, "C96": 2.63, "F97": -0.67, "F98": -0.66, "sum over the atoms from the gas": -0.02}, "gap_eV": {"r²SCAN+rVV10": 4.05, "HSE06-D3(BJ)": 4.97}, "dipole_e_Å": -0.58}, {"state": "the path's start", "is": "a minimum", "energy_eV": 0.7, "lengths_Å": {"Si62–F97": 2.5, "N68–C96": 3.42, "F97–C96": 1.36, "Si62–N68": 1.61}, "other_bonds_since_the_reactants": "Si46–N48 and N55–H87 formed, and Si46–N55, N48–Si62 and N68–H87 parted"}, {"state": "saddle 1", "is": "a saddle", "energy_eV": 1.54, "lengths_Å": {"Si62–F97": 1.67, "N68–C96": 2.89, "F97–C96": 2.19, "Si62–N68": 1.65}, "angles_deg": {"C96–F97–Si62": 104, "N68–Si62–F97": 102, "F97–C96–N68": 59, "Si62–N68–C96": 79}, "stiff_vibrations_per_cm": [1490, 1563, 2815], "bonded_neighbours_Å": {"Si62": "F92 1.60, F97 1.67, N68 1.65, N56 1.71", "N68": "Si62 1.65, Si46 1.67", "C96": "F99 1.25, F98 1.25, F100 1.27", "F97": "Si62 1.67"}, "bader_charges_e": {"Si62": 3.16, "N68": -2.15, "C96": 2.5, "F97": -0.82, "sum over the atoms from the gas": -0.19}, "moments_muB": {"cell": 0.0, "C96": 0.18}, "gap_eV": {"r²SCAN+rVV10": 0.07, "HSE06-D3(BJ)": 0.56}, "dipole_e_Å": 0.05, "other_bonds_since_the_reactants": "Si46–N48 and N55–H87 formed, and Si46–N55, N48–Si62 and N68–H87 parted"}, {"state": "intermediate 1", "is": "a minimum", "energy_eV": -2.11, "lengths_Å": {"Si62–F97": 1.58, "N68–C96": 1.41, "F97–C96": 2.79, "Si62–N68": 1.75}, "stiff_vibrations_per_cm": [3429], "bonded_neighbours_Å": {"Si62": "F97 1.58, F92 1.58, N56 1.68, N68 1.75", "N68": "C96 1.41, Si62 1.75, Si46 1.81", "C96": "F99 1.33, F100 1.35, F98 1.38, N68 1.41", "F97": "Si62 1.58"}, "bader_charges_e": {"Si62": 3.2, "N68": -1.85, "C96": 2.26, "F97": -0.84, "sum over the atoms from the gas": -0.57}, "gap_eV": {"r²SCAN+rVV10": 4.44, "HSE06-D3(BJ)": 5.19}, "dipole_e_Å": -0.81, "other_bonds_since_the_reactants": "Si46–N48 and N55–H87 formed, and Si46–N55, N48–Si62 and N68–H87 parted"}, {"state": "saddle 2", "is": "a saddle", "energy_eV": -1.08, "lengths_Å": {"Si62–F97": 1.6, "N68–C96": 1.3, "F97–C96": 3.0, "Si62–N68": 1.92}, "angles_deg": {"C96–F97–Si62": 56, "N68–Si62–F97": 109, "F97–C96–N68": 72, "Si62–N68–C96": 99}, "imaginary_wavenumber_per_cm": 246, "stiff_vibrations_per_cm": [1304, 1560, 3390], "bonded_neighbours_Å": {"Si62": "F97 1.60, F92 1.61, F100 1.76, N56 1.78, N68 1.92", "N68": "C96 1.30, Si46 1.80, Si62 1.92", "C96": "F99 1.29, F98 1.31, N68 1.30", "F97": "Si62 1.60"}, "bader_charges_e": {"Si62": 3.22, "N68": -1.85, "C96": 2.29, "F97": -0.84, "sum over the atoms from the gas": -0.62}, "gap_eV": {"r²SCAN+rVV10": 3.18, "HSE06-D3(BJ)": 4.22}, "dipole_e_Å": -0.76, "other_bonds_since_the_reactants": "Si46–N48, N55–H87 and Si62–F100 formed, and Si46–N55, N48–Si62, N68–H87 and C96–F100 parted"}, {"state": "the path's end", "is": "a minimum", "energy_eV": -2.49, "lengths_Å": {"Si62–F97": 1.57, "N68–C96": 1.22, "F97–C96": 3.24, "Si62–N68": 3.22}, "stiff_vibrations_per_cm": [1905, 3419], "bonded_neighbours_Å": {"Si62": "F100 1.57, F97 1.57, F92 1.57, N56 1.70", "N68": "C96 1.22, Si46 1.70", "C96": "N68 1.22, F99 1.32, F98 1.33", "F97": "Si62 1.57"}, "bader_charges_e": {"Si62": 3.24, "N68": -1.75, "C96": 2.24, "F97": -0.84, "sum over the atoms from the gas": -0.75}, "gap_eV": {"r²SCAN+rVV10": 4.28, "HSE06-D3(BJ)": 5.18}, "dipole_e_Å": -0.68, "other_bonds_since_the_reactants": "Si46–N48, N55–H87 and Si62–F100 formed, and Si46–N55, N48–Si62, N68–H87 and C96–F100 parted"}]}, "structures": {"about": "Positions in Å of the reacting groups and the atoms that hold them, with the vacuum along +z. The minima and saddles are r²SCAN+rVV10's. The slab is periodic in its plane, so two bonded atoms may be printed a cell apart.", "the path's start": "Si46 7.73 0.36 11.29; N56 4.54 1.16 12.39; Si62 6.07 1.25 13.08; N68 7.29 0.21 12.91; F92 6.14 2.53 13.99; C96 6.17 -0.29 16.10; F97 5.26 0.23 15.22; F98 6.50 -1.49 15.68; F99 7.21 0.50 16.14; F100 5.59 -0.36 17.28", "saddle 1": "Si46 7.73 0.39 11.28; N56 4.55 1.12 12.41; Si62 6.00 1.09 13.32; N68 7.30 0.18 12.89; F92 6.26 2.62 13.75; C96 7.62 0.25 15.76; F97 5.65 0.51 14.84; F98 7.66 -0.98 15.52; F99 8.52 1.01 15.33; F100 7.05 0.61 16.84", "saddle 2": "Si46 7.71 0.42 11.27; N56 4.60 1.15 12.36; Si62 5.72 1.31 13.73; N68 7.14 0.25 12.97; F92 5.59 2.90 13.91; C96 7.76 -0.07 14.06; F97 4.88 0.40 14.75; F98 7.24 -0.87 14.96; F99 9.02 0.06 14.28; F100 7.00 1.44 14.94", "the path's end": "Si46 7.77 0.40 11.27; N56 4.46 1.22 12.51; Si62 4.90 1.62 14.09; N68 7.51 0.13 12.92; F92 3.89 2.58 14.83; C96 8.04 0.04 14.02; F97 4.95 0.30 14.95; F98 7.38 -0.23 15.15; F99 9.31 0.09 14.37; F100 6.27 2.40 14.16"}, "notes_on_the_results": {"doubts": ["The path's start lies 1.00 eV above the adsorbed complex. No path up to it was converged, so a higher saddle may lie there.", "By the path's start, Si46–N55, N48–Si62 and N68–H87 parted too. The equation doesn't show that, and the energies include it.", "By the path's end, Si62–F100 formed, and C96–F100 parted too. The equation doesn't show that, and the energies include it.", "The single point of saddle 1 has a force of 0.38 eV/Å, where the run that made its structure had 0.03. That run had no spin, and the single point has moments."]}, "run_times": ["search for the lowest product with the learned potential PET-MAD and D3(BJ) (100 atoms): 477 s on 16 vCPUs (AMD EPYC).", "search for the step's paths with the learned potential PET-MAD and D3(BJ) (100 atoms): 10,018 s on 16 vCPUs (AMD EPYC).", "starts for a second search with the learned potential PET-MAD and D3(BJ) (100 atoms): 549 s on 8 vCPUs (AMD EPYC).", "searches for saddles and their ends with a learned potential, and not DFT (100 atoms): 118 s on one shared H100.", "r²SCAN+rVV10 relaxation in VASP, with the learned potential PET-MAD choosing the steps, 8 runs (95 to 100 atoms): 179 to 478 s each on 32 vCPUs (AMD EPYC, Intel Xeon).", "r²SCAN+rVV10 single point in VASP, after a rough start in RPBE, 22 runs (95 to 100 atoms): 157 to 2,387 s each on 32 vCPUs (AMD EPYC, Intel Xeon).", "r²SCAN+rVV10 relaxation of a molecule in VASP, with the learned potential PET-MAD choosing the steps (5 atoms): 335 s on 8 vCPUs (AMD EPYC).", "r²SCAN+rVV10 single point of a molecule in VASP, after a rough start in RPBE (5 atoms): 136 s on 8 vCPUs (AMD EPYC).", "r²SCAN+rVV10 search for saddles and their ends in VASP, with the learned potential PET-MAD choosing the steps, 2 runs (100 atoms): 34,073 to 44,950 s each on 32 vCPUs (AMD EPYC).", "first guesses at the step's saddles with the learned potential PET-MAD and D3(BJ) (100 atoms): 297 s on 16 vCPUs (Intel Xeon).", "relaxations with a learned potential, and not DFT (100 atoms): 55 s on one shared H100.", "checks of the proposed structures with the learned potential PET-MAD and D3(BJ) (100 atoms): 22 s on 8 vCPUs (AMD EPYC).", "rev-vdW-DF2 single point in VASP, after a rough start in RPBE, 7 runs (95 to 100 atoms): 105 to 2,355 s each on 16 vCPUs (AMD EPYC, Intel Xeon).", "RPBE single point in VASP, after a rough start in RPBE, 7 runs (95 to 100 atoms): 106 to 3,378 s each on 16 vCPUs (AMD EPYC, Intel Xeon).", "HSE06-D3(BJ) single point in VASP, after a rough start in RPBE, 7 runs (95 to 100 atoms): 198 to 1,680 s each on 32 vCPUs (AMD EPYC, Intel Xeon).", "rev-vdW-DF2 single point of a molecule in VASP, after a rough start in RPBE (5 atoms): 41 s on 8 vCPUs (AMD EPYC).", "RPBE single point of a molecule in VASP, after a rough start in RPBE (5 atoms): 19 s on 8 vCPUs (AMD EPYC).", "HSE06-D3(BJ) single point of a molecule in VASP, after a rough start in RPBE (5 atoms): 29 s on 8 vCPUs (AMD EPYC).", "r²SCAN+rVV10 force constants by finite differences in VASP, 6 runs (95 to 100 atoms): 1,469 to 5,886 s each on 32 vCPUs (AMD EPYC, Intel Xeon).", "r²SCAN+rVV10 force constants by finite differences in VASP (5 atoms): 697 s on 8 vCPUs (AMD EPYC)."]}